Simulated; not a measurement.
{"formula": "Ca3HgF8", "space_group": "Pm-3m", "property": "refractive index and optical absorption", "method": {"name": "r²SCAN by independent particles, moved to HSE06's gap, without excitons, local fields, phonons or spin–orbit coupling", "program": "dft", "known_error": "In our tests on 54 crystals with direct gaps over 1.2 eV, it missed the refractive index measured below the gap by 3% on average, while Abbe numbers were about a quarter too high, and absorption near the edge was often only half the measured."}, "notes": ["If p, d or f levels of Hg form a band edge, spin–orbit coupling mixes them, which can brighten a weak or forbidden transition, though not one that parity forbids.", "The onsets rest on HSE06's gap, which is too narrow in such halides, and leave out excitons, which lower a real edge and so take back part of that error. In our tests on five, that gap lay from 1.5 eV under the measured edge of absorption to 0.3 above it.", "The remaining notes are on the crystal's structure and ground state.", "The gap of a halide in r²SCAN is typically 25 to 35% too narrow, by our tests.", "With spin–orbit coupling a gap in r²SCAN is usually too narrow, so it needn't be nearer the real one than the gap without."], "caution": "Some of these results are doubtful; see the notes after them.", "structure": {"cell": {"a": 5.472}, "sites": [["Ca", "3c", 0, 0.5, 0.5], ["Hg", "1a", 0, 0, 0], ["F", "8g", 0.2532, 0.2532, 0.2532]], "relaxed_in": "r²SCAN", "starting_structure": "a calculated one from the Alexandria database"}, "values": {"refractive_index_at_long_wavelengths": 1.54, "electronic_permittivity": 2.36, "refractive_index_at_589_nm": 1.55, "abbe_number": 68, "onset_of_direct_absorption_at_1_per_μm_eV": 6.44, "onset_above_band_gap_eV": 1.1, "onset_of_direct_absorption_at_10_per_μm_eV": 6.73, "direct_absorption_at_589_nm_per_μm": 0, "efficiency_of_an_ideal_solar_cell_0.5_μm_thick_by_direct_absorption_percent": 0.0}, "ground_state": {"method": "r²SCAN", "program": "dft", "energy_above_hull_meV_per_atom": 2, "magnetic_order": "none"}, "notes_on_the_results": {"notes": ["Every transition is moved up by 1.43 eV, which makes the least direct gap 5.61 eV, as in HSE06. The band gap in HSE06 is 5.34 eV, and without phonons nothing is absorbed between the two.", "The transition across r²SCAN's least direct gap, at Γ, is forbidden or nearly so: its Kane energy 2|p|²/m is under 0.01 eV. The first transition at that point whose mean Kane energy is 1 eV or more lies 0.83 eV higher.", "Direct absorption that is under 1 per μm, but can still matter in a thick piece, begins at the least direct gap of 5.61 eV.", "Up to 13 eV, the mean ε₂, smoothed by 0.1 eV, has peaks of 1.4 at 7.4 eV, 1.2 at 8.5 eV, 0.57 at 10.3 eV and 2.8 at 12.4 eV.", "Spin–orbit coupling, which is left out, narrows the least direct gap by 0.27 eV, and may move the onsets by as much."]}, "run_times": {"this_property": ["HSE06 single point (12 atoms, 32 k-points): 15 s on 16 vCPUs (Intel Xeon).", "r²SCAN single point with independent-particle optics (12 atoms, 5×5×5 k-mesh, 104 bands, k·p interpolation between the k-points): 20 s on 4 vCPUs (Intel Xeon).", "r²SCAN single point with independent-particle optics (12 atoms, 5×5×5 k-mesh, 1 k-point for the optics, 37 empty bands): 5 s on 4 vCPUs (Intel Xeon).", "Together these used 5.7 vCPU-minutes."]}}